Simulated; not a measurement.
{"material": "amorphous SiO₂/largely crystalline HfO₂ with an oxide layer of 75% Lu and 25% Dy", "family": "dipole layers between amorphous silica and largely crystalline hafnia", "design": {"dopant": "Dy", "codopant": "Lu", "share": 75}, "added_cations_1e14_per_cm2": {"Dy": 1.81, "Lu": 5.44}, "method": "Learned potentials made this structure. NEP89 quenched the two films, and PET-MAD relaxed them, and then, with every mass set to 25 u, melted the middle of the stack at 5000 K, held it at 3200 K for 4.5 ps, cooled it to 1400 K in 9 ps and then to 100 K, and relaxed it. r²SCAN in our DFT code at 500 eV (PAW, Γ point, dipole correction) then relaxed it for up to 12 steps, towards 0.12 eV/Å. Atoms tagged 0 stayed where the potentials put them, and those tagged 2 moved as one body. The undoped stacks' and crystalline oxides' values were calculated beforehand in our DFT code, with the same PAW files. A threshold shift is the vacuum step of a blank, which is the same stack with a layer of HfO₂, less this stack's. The learned potential is poor for open 4f shells, so it melted Y in place of Dy, and only the DFT relaxation tells the two apart. There Dy is trivalent, with its 4f electrons held in the core, so their levels are left out of the gap.", "check_against_measurements": "This method missed its check: for six elements, differences between mean shifts were 0.32 V off, where 0.25 was allowed and predicting no change gives 0.44. That supports a large change's direction, and not its size. The other quantities are unchecked. Measured with Dy alone, in other stacks: about −0.25 V from a 1 nm cap, of which an unknown share reached the interface (Van Elshocht et al., Journal of Vacuum Science and Technology B 27, 209, 2009). No measured shift was compared for Lu.", "limits": "There is no silicon channel, gate metal or fixed charge, and the layer was put at the interface by hand. The potentials have no explicit long-range electrostatics. PET-MAD's energies favour large dipoles more than r²SCAN's do, so it probably exaggerates differences between layers. The slab's free faces can set its gap. The melt's height is fixed by an assumed volume for each oxide, which the added thickness mostly repeats.", "note": "This is one small glass. Its step scatters from glass to glass by 0.6 to 1.2 V, depending on the layer, so only the mean of many is a prediction. A state's shares are as our DFT code divides it among the atoms, and another division would give other shares.", "caution": "Some of these results are doubtful; see the notes after them.", "zero_of_the_shifts": "The blank only adds HfO₂ to HfO₂, which should shift nothing, yet its vacuum step lies 0.26 ± 0.05 V from that of the stack with no layer, for an unknown cause. So the zero of these shifts is unsure by about that much, and those from the blank were mostly more negative than the measured ones.", "threshold_shift_of_all_cells_V": {"mean": -0.384, "standard_error": 0.072, "cells": 127, "mean_from_the_stack_with_no_layer": -0.117}, "r2SCAN": {"vacuum_step_hafnia_less_silica_eV": -0.742, "slab_gap_eV": 4.453, "highest_filled_state_shares": {"O": 0.94, "Si": 0.0, "Hf": 0.04, "Lu": 0.02, "Dy": 0.0}, "lowest_empty_state_shares": {"O": 0.6, "Si": 0.07, "Hf": 0.16, "Lu": 0.09, "Dy": 0.08}, "threshold_shift_V": -0.403, "largest_force_left_eV_per_angstrom": 0.116, "dopants": {"Dy": {"effective_coordination_number": 4.77, "oxygen_bond_angstrom": 2.227, "share_of_its_oxygens_on_Si": 0.55, "share_of_its_oxygens_on_Hf": 0.45}, "Lu": {"effective_coordination_number": 5.23, "oxygen_bond_angstrom": 2.208, "share_of_its_oxygens_on_Si": 0.31, "share_of_its_oxygens_on_Hf": 0.72}}, "Si_O_Si_bridges": 43, "oxygens_on_one_Si": 10, "O_O_bonds": 0}, "structure_from_the_learned_potentials": {"cell_angstrom": [10.5, 10.5, 29.0], "elements": "O O O O O O O O O Si O O Si Si O Si Si Si O O O O O O O Si O O O O O Si O O O O O O O O O O Si Si Si O Si O O O Si O O O Si Si O O Si Si Si O Si O Si Si O O Si O Si Si O Hf O O Hf Hf Hf O O Hf Hf O O O O Hf O O O O Hf Hf Hf Hf Hf O O O O Hf Hf O O O Hf O Hf O O O Hf Hf O O Hf O O Hf O Hf O O O Hf Hf O O O O O O Hf O O O O O O O O O O O Lu O Dy O O Dy Lu O Lu Lu O O O Lu O Lu O O O", "tags": "01101110110101000101001000100111001000011100110111111101000100000100111121112212122111121122111111222112222212221121222222121221111122122212111111111111111111111111", "positions_angstrom": [[2.528, 2.356, 7.81], [1.872, 5.63, 13.429], [9.309, 0.101, 10.666], [9.384, 2.866, 5.538], [3.09, 3.589, 11.657], [9.184, 5.35, 9.842], [7.897, 9.322, 12.404], [5.701, 1.542, 8.196], [3.906, 1.701, 10.138], [2.37, 8.235, 9.825], [9.777, 0.232, 5.807], [4.284, 5.64, 12.689], [1.121, 2.605, 8.584], [8.802, 0.17, 12.233], [4.651, 5.591, 5.268], [5.046, 5.304, 8.422], [5.757, 1.38, 6.583], [10.01, 9.448, 9.769], [10.267, 6.33, 7.623], [7.795, 1.502, 12.679], [6.161, 8.542, 7.925], [0.676, 4.146, 8.428], [3.614, 3.365, 14.127], [8.3, 8.687, 6.256], [2.06, 7.514, 8.408], [2.782, 2.344, 6.192], [2.17, 1.348, 12.412], [6.246, 7.569, 5.482], [6.214, 5.723, 7.39], [9.477, 7.964, 10.118], [1.153, 9.341, 10.019], [9.018, 6.617, 10.836], [2.756, 3.814, 5.504], [6.211, 10.37, 6.108], [6.387, 1.822, 10.597], [10.495, 1.789, 7.743], [9.468, 9.701, 8.262], [2.093, 6.323, 6.099], [4.251, 1.66, 5.97], [3.814, 8.936, 9.5], [1.327, 2.241, 10.136], [6.066, 8.705, 10.628], [6.706, 8.83, 6.428], [8.045, 3.649, 6.124], [2.886, 6.638, 12.643], [6.012, 2.676, 15.342], [3.29, 5.213, 6.086], [2.509, 7.201, 11.118], [10.079, 0.284, 13.128], [4.94, 6.615, 9.366], [2.657, 2.081, 11.074], [5.331, 3.944, 9.313], [5.286, 0.596, 12.87], [7.514, 6.774, 11.388], [1.117, 7.121, 7.137], [6.203, 1.693, 12.195], [1.428, 1.684, 5.543], [7.371, 4.934, 5.296], [9.78, 4.975, 8.389], [4.256, 3.998, 12.785], [6.162, 5.963, 5.785], [6.855, 2.518, 6.147], [9.676, 9.382, 6.691], [8.59, 4.231, 7.564], [10.389, 1.69, 6.111], [5.283, 8.222, 9.295], [3.717, 4.89, 7.616], [0.492, 8.458, 6.446], [6.843, 8.153, 11.959], [5.969, 7.84, 13.269], [5.292, 2.319, 9.524], [9.584, 5.7, 13.563], [3.693, 9.349, 23.732], [5.456, 7.223, 19.625], [1.867, 8.316, 16.625], [9.299, 0.16, 17.887], [1.944, 2.948, 23.302], [1.945, 8.197, 23.3], [3.67, 4.697, 18.073], [7.196, 6.908, 23.669], [1.193, 1.97, 15.079], [3.693, 5.533, 22.202], [5.444, 8.196, 23.301], [0.411, 8.302, 19.302], [3.735, 5.6, 16.083], [8.085, 5.598, 14.287], [7.069, 5.672, 20.072], [0.198, 0.283, 22.201], [7.192, 5.066, 16.495], [3.724, 8.292, 19.095], [0.192, 4.099, 23.726], [5.443, 9.663, 21.912], [0.472, 4.474, 18.522], [5.53, 1.53, 19.338], [6.955, 4.486, 18.449], [1.875, 1.517, 19.485], [10.342, 1.547, 16.537], [5.156, 3.485, 18.911], [0.195, 6.909, 23.668], [3.695, 1.659, 23.674], [1.945, 4.412, 21.91], [0.197, 9.149, 17.426], [4.246, 2.044, 15.73], [8.946, 9.667, 21.908], [1.946, 1.686, 21.72], [8.947, 6.938, 21.714], [8.944, 2.946, 23.295], [0.195, 9.35, 23.726], [8.885, 1.241, 19.496], [7.191, 4.097, 23.721], [5.441, 1.684, 21.714], [7.195, 1.657, 23.665], [9.082, 5.851, 16.305], [2.056, 7.178, 19.657], [5.444, 6.935, 21.717], [7.116, 0.404, 20.065], [5.442, 2.947, 23.296], [8.944, 4.416, 21.907], [8.95, 1.687, 21.712], [0.194, 5.532, 22.2], [1.947, 6.934, 21.717], [7.194, 0.281, 22.2], [3.423, 0.194, 15.199], [3.694, 4.1, 23.728], [3.702, 0.766, 19.996], [7.193, 5.532, 22.2], [3.694, 0.282, 22.206], [2.15, 3.505, 19.215], [1.69, 0.308, 17.857], [10.389, 2.504, 18.452], [3.672, 5.8, 20.065], [7.066, 8.174, 19.251], [1.947, 9.661, 21.908], [8.946, 8.199, 23.297], [7.522, 2.616, 18.895], [3.694, 6.907, 23.672], [0.194, 1.658, 23.672], [5.442, 4.414, 21.906], [0.223, 0.577, 20.175], [7.195, 9.348, 23.725], [0.321, 4.809, 16.499], [8.974, 5.174, 18.335], [0.33, 5.748, 20.089], [3.237, 3.132, 16.942], [9.861, 4.099, 13.439], [7.745, 3.296, 14.401], [9.332, 7.593, 17.211], [5.584, 6.458, 15.596], [9.907, 6.402, 12.154], [0.028, 10.195, 15.702], [1.404, 3.373, 13.489], [8.905, 7.153, 19.498], [5.397, 5.977, 18.013], [3.623, 9.585, 17.238], [1.824, 6.401, 15.682], [8.892, 2.554, 15.867], [4.986, 8.471, 15.93], [10.286, 6.59, 14.74], [1.38, 0.073, 14.118], [4.922, 0.889, 17.533], [4.656, 9.345, 13.991], [1.963, 5.928, 18.047], [5.741, 3.288, 12.586], [3.014, 7.975, 13.583]]}, "structure_after_r2SCAN": {"cell_angstrom": [10.5, 10.5, 29.0], "elements": "O O O O O O O O O Si O O Si Si O Si Si Si O O O O O O O Si O O O O O Si O O O O O O O O O O Si Si Si O Si O O O Si O O O Si Si O O Si Si Si O Si O Si Si O O Si O Si Si O Hf O O Hf Hf Hf O O Hf Hf O O O O Hf O O O O Hf Hf Hf Hf Hf O O O O Hf Hf O O O Hf O Hf O O O Hf Hf O O Hf O O Hf O Hf O O O Hf Hf O O O O O O Hf O O O O O O O O O O O Lu O Dy O O Dy Lu O Lu Lu O O O Lu O Lu O O O", "tags": "01101110110101000101001000100111001000011100110111111101000100000100111121112212122111121122111111222112222212221121222222121221111122122212111111111111111111111111", "positions_angstrom": [[2.528, 2.356, 7.81], [2.088, 5.838, 13.392], [9.416, 0.222, 10.6], [9.384, 2.866, 5.538], [3.265, 3.738, 11.554], [9.202, 5.399, 9.837], [7.975, 9.478, 12.32], [5.701, 1.542, 8.196], [3.995, 1.728, 10.16], [2.418, 8.323, 9.762], [9.777, 0.232, 5.807], [4.463, 5.834, 12.488], [1.121, 2.605, 8.584], [8.953, 0.282, 12.178], [4.651, 5.591, 5.268], [5.046, 5.304, 8.422], [5.757, 1.38, 6.583], [10.078, 9.524, 9.741], [10.267, 6.33, 7.623], [8.02, 1.669, 12.602], [6.161, 8.542, 7.925], [0.676, 4.146, 8.428], [3.868, 3.615, 14.013], [8.3, 8.687, 6.256], [2.06, 7.514, 8.408], [2.782, 2.344, 6.192], [2.298, 1.558, 12.434], [6.246, 7.569, 5.482], [6.214, 5.723, 7.39], [9.54, 8.043, 10.066], [1.22, 9.442, 9.93], [9.129, 6.699, 10.803], [2.756, 3.814, 5.504], [6.211, 10.37, 6.108], [6.526, 1.889, 10.544], [10.495, 1.789, 7.743], [9.468, 9.701, 8.262], [2.093, 6.323, 6.099], [4.251, 1.66, 5.97], [3.865, 8.994, 9.408], [1.408, 2.312, 10.14], [6.077, 8.679, 10.656], [6.706, 8.83, 6.428], [8.045, 3.649, 6.124], [3.085, 6.824, 12.573], [6.267, 2.929, 15.23], [3.29, 5.213, 6.086], [2.595, 7.363, 11.087], [10.26, 0.279, 13.038], [4.942, 6.624, 9.357], [2.761, 2.217, 11.054], [5.373, 3.961, 9.3], [5.491, 0.845, 12.879], [7.667, 6.866, 11.456], [1.117, 7.121, 7.137], [6.427, 1.888, 12.152], [1.428, 1.684, 5.543], [7.371, 4.934, 5.296], [9.78, 4.975, 8.389], [4.47, 4.2, 12.634], [6.162, 5.963, 5.785], [6.855, 2.518, 6.147], [9.676, 9.382, 6.691], [8.59, 4.231, 7.564], [10.389, 1.69, 6.111], [5.31, 8.226, 9.3], [3.717, 4.89, 7.616], [0.492, 8.458, 6.446], [6.961, 8.246, 11.97], [6.147, 7.987, 13.337], [5.366, 2.341, 9.523], [9.859, 5.95, 13.482], [3.915, 9.791, 23.635], [5.679, 7.614, 19.52], [2.023, 8.762, 16.416], [9.524, 0.552, 17.859], [2.166, 3.391, 23.204], [2.167, 8.64, 23.202], [3.904, 5.068, 17.959], [7.418, 7.35, 23.571], [1.428, 2.249, 15.048], [3.915, 5.976, 22.104], [5.666, 8.639, 23.203], [0.639, 8.691, 19.191], [3.973, 5.95, 15.967], [8.353, 5.892, 14.185], [7.296, 6.081, 19.972], [0.42, 0.726, 22.104], [7.423, 5.421, 16.389], [3.934, 8.683, 18.994], [0.414, 4.541, 23.628], [5.665, 10.106, 21.815], [0.709, 4.893, 18.424], [5.754, 1.934, 19.234], [7.187, 4.884, 18.353], [2.096, 1.932, 19.389], [10.57, 1.931, 16.51], [5.394, 3.887, 18.821], [0.417, 7.352, 23.571], [3.918, 2.101, 23.577], [2.167, 4.855, 21.813], [0.366, 9.518, 17.33], [4.497, 2.34, 15.633], [9.169, 10.11, 21.811], [2.168, 2.128, 21.623], [9.17, 7.381, 21.616], [9.166, 3.389, 23.197], [0.417, 9.793, 23.628], [9.104, 1.666, 19.428], [7.414, 4.54, 23.624], [5.663, 2.127, 21.617], [7.418, 2.1, 23.568], [9.314, 6.214, 16.195], [2.285, 7.571, 19.564], [5.666, 7.378, 21.619], [7.335, 0.829, 19.976], [5.665, 3.39, 23.198], [9.166, 4.858, 21.809], [9.172, 2.13, 21.615], [0.416, 5.975, 22.102], [2.169, 7.377, 21.619], [7.417, 0.723, 22.102], [3.629, 0.491, 15.122], [3.916, 4.542, 23.63], [3.923, 1.185, 19.896], [7.415, 5.975, 22.102], [3.916, 0.724, 22.108], [2.392, 3.918, 19.086], [1.891, 0.719, 17.757], [10.612, 2.929, 18.4], [3.9, 6.21, 19.967], [7.284, 8.572, 19.152], [2.169, 10.104, 21.811], [9.168, 8.642, 23.199], [7.748, 3.021, 18.782], [3.916, 7.35, 23.574], [0.417, 2.1, 23.574], [5.664, 4.856, 21.808], [0.454, 1.0, 20.087], [7.417, 9.791, 23.628], [0.57, 5.202, 16.409], [9.204, 5.572, 18.228], [0.562, 6.154, 19.99], [3.539, 3.484, 16.836], [10.111, 4.344, 13.4], [7.98, 3.627, 14.328], [9.532, 7.969, 17.094], [5.821, 6.82, 15.523], [10.153, 6.556, 12.028], [0.096, 10.602, 15.649], [1.65, 3.612, 13.458], [9.118, 7.544, 19.397], [5.631, 6.363, 17.905], [3.808, 9.97, 17.167], [2.075, 6.784, 15.569], [9.15, 2.969, 15.811], [5.187, 8.823, 15.91], [10.525, 6.926, 14.612], [1.541, 0.287, 14.138], [5.145, 1.24, 17.446], [4.842, 9.599, 13.96], [2.207, 6.347, 17.93], [5.964, 3.501, 12.444], [3.252, 8.141, 13.539]]}, "notes_on_the_results": {"known_limit": "Where our DFT code holds a lanthanide's 4f shell in the core, it uses pslibrary's PAW files with an added f projector. That projector was set by agreement with VASP, so a repeat in VASP isn't wholly independent. "}, "run_times": ["melt and quench of 2 cells with the learned potential PET-MAD, 64 runs (164 atoms): 2,667 to 5,602 s each on 4 vCPUs (AMD EPYC, Intel Xeon).", "r²SCAN relaxation in our DFT code, 127 runs (164 atoms): 112 to 2,844 s each on 16 vCPUs (AMD EPYC, Intel Xeon).", "HSE06 single point in our DFT code, 4 runs (164 atoms): 563 to 2,771 s each on 16 vCPUs (AMD EPYC, Intel Xeon)."]}